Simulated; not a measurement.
{"formula": "ScSe2", "space_group": "C2/m", "property": "phonon spectrum", "method": {"name": "harmonic phonons by finite displacements in r²SCAN", "program": "The DFT code for the forces and phonopy 4.13 for the interpolation, with our own scripts for the force constants and sums", "known_error": "In our tests of r²SCAN on insulators without moments, the highest optical frequency at Γ, without any longitudinal shift, was typically 1.3% from the measured one (91 crystals) and the entropy at 298 K 1.2% (62), with nine in ten within about 6 and 4%, but one soft polar mode was 30% too low."}, "notes": ["The force constants are from frozen waves at 6 distinct wavevectors, on a superlattice that is at least 8 Å across.", "The LO–TO splitting is from Born charges and ε∞ found by perturbation theory with r²SCAN.", "On a superlattice under 10 Å across the displacements may be off by 5% or more, since it has few of the long waves on which they rest.", "The sums over the modes are given whether or not the crystal survives to each temperature, and leave out anharmonicity and thermal expansion.", "An instability between the calculated wavevectors could be missed, as could a weak one to a uniform strain.", "The Debye temperature is that of a Debye spectrum with the same mean frequency, and can lie far from the usual one, which rests on the sound waves.", "The dispersion's lines are in the reciprocal axes of the conventional cell, and run from Γ up to the wave that doubles the primitive cell. A point with * is interpolated, which is least sure for the lowest branches, and can make a real mode imaginary. At ζ = 0 the longitudinal modes have their shift for that direction. On a superlattice under 10 Å across, a low mode with * can be off by half or more, as one was in our test of HfVGe.", "Wavevectors q are in the reciprocal axes of the conventional cell.", "The remaining notes are on the crystal's structure and ground state.", "The gap in r²SCAN is typically 20 to 30% too narrow, by our tests."], "structure": {"cell": {"a": 9.176, "b": 4.151, "c": 7.324, "beta": 95.02}, "sites": [["Sc", "4i", 0.1823, 0, 0.2171], ["Se", "4i", 0.1299, 0, 0.8503], ["Se", "4i", 0.3815, 0, 0.548]], "relaxed_in": "r²SCAN", "starting_structure": "a calculated one from the Alexandria database"}, "values": {"has_imaginary_modes": false, "highest_frequency_cm-1": 297, "optical_frequencies_at_gamma_cm-1": [80, 113, 122, 124, 127, 142, 160, 161, 193, 206, 210, 217, 241, 246, 294], "frequencies_at_zone_boundary_cm-1": {"q = (0, 0, 1/2)": [48, 61, 63, 68, 102, 103, 127, 128, 147, 148, 159, 198, 199, 204, 221, 260, 280, 297], "q = (1, 0, 0)": [61, 87, 92, 97, 119, 121, 123, 125, 149, 169, 171, 198, 204, 212, 225, 253, 260, 278], "q = (1/2, 1/2, 1/2)": [65, 88, 96, 105, 110, 112, 133, 145, 152, 170, 172, 174, 182, 214, 215, 240, 262, 291], "q = (1/2, 1/2, 0)": [80, 85, 103, 108, 120, 129, 130, 142, 142, 151, 164, 177, 180, 225, 229, 243, 247, 286], "q = (1, 0, 1/2)": [80, 81, 84, 106, 108, 109, 123, 133, 150, 168, 173, 208, 208, 209, 219, 249, 264, 280]}, "dispersion_cm-1": {"(ζ, 0, 0)": {"ζ = 0": [0, 0, 0, 80, 113, 124, 125, 127, 142, 160, 161, 193, 210, 217, 233, 246, 256, 294], "ζ = 1/4*": [21, 25, 46, 82, 116, 120, 127, 130, 137, 160, 163, 193, 210, 215, 231, 249, 257, 292], "ζ = 1/2*": [41, 49, 85, 87, 116, 120, 127, 132, 134, 158, 173, 193, 209, 212, 228, 253, 257, 287], "ζ = 3/4*": [56, 70, 95, 103, 115, 118, 123, 129, 144, 159, 179, 194, 206, 212, 226, 253, 259, 281], "ζ = 1": [61, 87, 92, 97, 119, 121, 123, 125, 149, 169, 171, 198, 204, 212, 225, 253, 260, 278]}, "(0, ζ, 0)": {"ζ = 0": [0, 0, 0, 80, 113, 122, 125, 127, 142, 160, 161, 193, 206, 217, 241, 246, 271, 294], "ζ = 1/4*": [43, 57, 78, 104, 113, 120, 130, 131, 139, 157, 157, 187, 192, 225, 236, 239, 263, 291], "ζ = 1/2*": [89, 99, 103, 108, 114, 120, 135, 135, 141, 157, 161, 178, 181, 227, 228, 243, 243, 286], "ζ = 3/4*": [82, 95, 100, 105, 117, 123, 131, 140, 146, 159, 167, 190, 205, 213, 222, 245, 248, 280], "ζ = 1": [61, 87, 92, 97, 119, 121, 123, 125, 149, 169, 171, 198, 204, 212, 225, 253, 260, 278]}, "(0, 0, ζ)": {"ζ = 0": [0, 0, 0, 80, 113, 125, 125, 127, 142, 160, 161, 193, 208, 210, 217, 246, 291, 294], "ζ = 1/8*": [15, 17, 27, 78, 106, 125, 127, 131, 142, 155, 162, 193, 207, 209, 218, 248, 289, 295], "ζ = 1/4*": [29, 33, 54, 74, 94, 126, 127, 136, 144, 145, 161, 194, 205, 207, 219, 253, 286, 296], "ζ = 3/8*": [41, 49, 67, 79, 80, 123, 127, 128, 145, 146, 160, 196, 202, 205, 220, 258, 282, 297], "ζ = 1/2": [48, 61, 63, 68, 102, 103, 127, 128, 147, 148, 159, 198, 199, 204, 221, 260, 280, 297]}}, "density_of_states": {"bin_width_cm-1": 20, "percent_of_modes": [0, 1, 2, 5, 9, 12, 15, 10, 8, 7, 9, 5, 9, 3, 5]}, "mean_frequency_cm-1": 162, "mean_frequency_by_element_cm-1": {"Sc": 195, "Se": 145}, "debye_temperature_of_the_mean_frequency_K": 310, "widest_gap_cm-1": 0, "zero_point_energy_meV_per_atom": 30.1, "vibrational_free_energy_meV_per_atom": {"50 K": 30, "100 K": 26, "200 K": 6, "298 K": -24, "600 K": -160, "1000 K": -400}, "vibrational_entropy_J_per_K_mol_atoms": {"50 K": 3.3, "100 K": 11.5, "200 K": 25.0, "298 K": 34.1, "600 K": 51.0, "1000 K": 63.6}, "isochoric_heat_capacity_J_per_K_mol_atoms": {"50 K": 7.3, "100 K": 16.2, "200 K": 22.0, "298 K": 23.6, "600 K": 24.6, "1000 K": 24.8}, "isochoric_specific_heat_at_298_K_J_per_g_K": 0.348, "mean_on_site_force_constant_N_per_m": {"Sc": 110, "Se": 115}, "rms_displacement_along_one_axis_at_298_K_Å": {"Sc": 0.093, "Se": 0.092}, "rms_displacement_along_one_axis_at_0_K_Å": {"Sc": 0.048, "Se": 0.042}, "rms_displacement_by_axis_at_298_K_Å": {"Sc": {"a": 0.094, "b": 0.096, "c": 0.09}, "Se": {"a": 0.082, "b": 0.1, "c": 0.091}}}, "ground_state": {"method": "r²SCAN", "program": "dft", "energy_above_hull_meV_per_atom": 98, "magnetic_order": "none"}, "notes_on_the_results": {"notes": ["The optical frequencies at Γ are without the shift of the longitudinal modes, which takes none above the highest.", "The zone's boundary is listed only where a wave doubles the cell. The softest mode there has 80% of its kinetic energy on Se and 20% on Sc, and moves the atoms mostly along b. Se moves furthest.", "The spectrum has no gap wider than 6 cm⁻¹.", "The remaining notes are on the crystal's structure and ground state.", "Another structure of this formula, one from Alexandria in space group C2/m too but with its atoms arranged differently, lies 40 meV per atom below the crystal."]}, "run_times": {"this_property": ["r²SCAN single point, 13 runs (6 atoms, 192 k-points): 14 to 29 s each on 4 vCPUs (AMD EPYC), summing to 5.1 min.", "r²SCAN single point, 36 runs (12 atoms, 96 k-points): 10 to 18 s each on 16 vCPUs (AMD EPYC), summing to 8.3 min.", "r²SCAN DFPT permittivity and Born charges with their ground state (6 atoms, 180 k-points, further k-points of its own for the field's response): 40 s on 16 vCPUs (AMD EPYC).", "phonopy, phonon spectrum and thermal properties from given force constants (6 atoms): 3 s on 4 vCPUs (AMD EPYC).", "phonopy, phonon density of states from given force constants (6 atoms): 2 s on 4 vCPUs (AMD EPYC).", "phonopy, phonon dispersion from given force constants (6 atoms): 2 s on 4 vCPUs (AMD EPYC).", "Together these used 2.7 vCPU-hours."]}}